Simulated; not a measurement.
{"formula": "Ca2FePtO6", "space_group": "P2_1/c", "property": "altermagnetism and spin splitting", "method": {"name": "r²SCAN+U (U = 2.5 eV on Fe)", "program": "dft", "known_error": "Its classing of a given order agreed with a second analysis for all 137 antiferromagnets in our tests, so it is as sure as the calculated order and structure."}, "notes": ["These values belong to the calculated collinear order, which may well not be the real one, and another order would have others.", "In the calculated order, spins are opposed in half of the Fe–Pt pairs at 3.83 Å and in half at 3.86 Å. The real crystal's pattern can be another.", "The values leave out spin–orbit coupling.", "The remaining notes are on the crystal's structure and ground state.", "r²SCAN+U can choose the wrong magnetic order, or give one to a crystal that really has none."], "caution": "The crystal's structure or ground state is in some doubt; see the notes after the results.", "values": {"is_altermagnet": false, "largest_spin_moment_within_a_sphere_μB": 3.89, "best_other_order_less_best_altermagnet_meV_per_magnetic_atom": -18}, "structure": {"cell": {"a": 5.378, "b": 5.535, "c": 9.346, "beta": 125.05}, "sites": [["Ca", "4e", 0.2639, 0.0564, 0.75], ["Fe", "2a", 0, 0, 0], ["Pt", "2d", 0.5, 0, 0.5], ["O", "4e", 0.1577, 0.0266, 0.2503], ["O", "4e", 0.2487, 0.703, 0.0483], ["O", "4e", 0.3499, 0.2038, 0.0476]], "relaxed_in": "r²SCAN+U (U = 2.5 eV on Fe)", "starting_structure": "a calculated one from the Alexandria database"}, "ground_state": {"method": "r²SCAN+U", "program": "dft", "energy_above_hull_meV_per_atom": 21, "magnetic_order": "antiferromagnetic"}, "notes_on_the_results": {"notes": ["It isn't an altermagnet, since a translation takes one spin's atoms to the other's, which makes the two spins' bands the same at every k-point. Of the orders that were searched, the best altermagnet lies 18 meV per Fe or Pt atom higher. That compares the best order of each sort on the structure and k-points of the search's rougher runs, and so leaves out what each gains by relaxing.", "The remaining notes are on the crystal's structure and ground state.", "The crystal comes out as a metal with its U, which suits insulators: a U favours moments, and an order of charges or orbitals that would open a gap can be missed."]}}